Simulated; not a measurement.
{"formula": "Ca2VPt7P3", "space_group": "I-4m2", "property": "electric field gradients and quadrupole couplings", "method": {"name": "r²SCAN", "program": "dft", "known_error": "In our tests on 74 crystals, none a known magnet or with a U, 83 quadrupole couplings lay typically 10% from the measured ones, but small ones can be far off, and in four salts with nearly degenerate d orbitals Fe's Mössbauer splittings were mostly 1.6 to 3 times too large."}, "notes": ["The gradients are for atoms at rest. Vzz is the tensor's principal value of largest size. A coupling is the size of eQVzz/h, for the isotope's tabulated quadrupole moment Q (Stone, IAEA, INDC(NDS)-0833, 2021). A site's number counts its element's sites in the structure's order.", "Spin–orbit coupling is left out, which can move the gradients at and beside Pt. In our tests it moved some heavy elements' by next to nothing, and Bi's in Bi₂Se₃ by over half.", "The gradients are those of the magnetic state, whose order, uneven filling of the orbitals or slight distortion can give a site a gradient or an asymmetry that the structure's symmetry forbids. Where it makes a site's atoms differ, the largest is given. An NQR line leaves out the hyperfine field of that order, which would split it.", "The remaining notes are on the crystal's structure and ground state.", "r²SCAN can give a metal moments that are too large, or that the real one lacks, and can choose the wrong order."], "caution": "Some of these results are doubtful; see the notes after them.", "values": {"sites": {"Ca": {"Vzz_1e21_V_per_m2": -0.59, "asymmetry": 0.28, "isotope": "43Ca", "quadrupole_coupling_size_MHz": 0.583, "highest_NQR_line_MHz": 0.124}, "V": {"Vzz_1e21_V_per_m2": 1.43, "asymmetry": 0.0, "Vzz_axis": "along c", "isotope": "51V", "quadrupole_coupling_size_MHz": 1.8, "highest_NQR_line_MHz": 0.385}, "Pt1": {"Vzz_1e21_V_per_m2": null}, "Pt2": {"Vzz_1e21_V_per_m2": null}, "Pt3": {"Vzz_1e21_V_per_m2": null}, "Pt4": {"Vzz_1e21_V_per_m2": null}, "P1": {"Vzz_1e21_V_per_m2": 2.16, "asymmetry": 0.0}, "P2": {"Vzz_1e21_V_per_m2": -0.84, "asymmetry": 0.82}}}, "structure": {"cell": {"a": 4.014, "c": 27.028}, "sites": [["Ca", "4e", 0, 0, 0.1665], ["V", "2a", 0, 0, 0], ["Pt", "2b", 0, 0, 0.5], ["Pt", "4e", 0, 0, 0.2933], ["Pt", "4f", 0, 0.5, 0.0714], ["Pt", "4f", 0, 0.5, 0.5729], ["P", "2c", 0, 0.5, 0.25], ["P", "4e", 0, 0, 0.3778]], "relaxed_in": "r²SCAN", "starting_structure": "a calculated one, made by putting other elements into a structure from the Materials Project or the Crystallography Open Database and relaxing it with the learned potential PET-OMat"}, "ground_state": {"method": "r²SCAN", "program": "dft", "energy_above_hull_meV_per_atom": 0, "magnetic_order": "antiferromagnetic", "kind_of_order_is_decided_in_this_method": false}, "notes_on_the_results": {"notes": ["In 10²¹ V/m², Vzz comes out as +0.96 (asymmetry 0.00) at Pt1, +46.3 (asymmetry 0.58) at Pt2, +3.21 (asymmetry 0.26) at Pt3 and +2.1 (asymmetry 0.84) at Pt4. That isn't given as a value, since it's what is left of large parts that cancel, on which our codes have disagreed.", "At V, a coarser mesh of k-points changes the gradient by 11%.", "By Löwdin's projections, V's d orbitals hold 3.70 electrons, and dxy + dx²−y² − (dxz + dyz)/2 − dz² is +0.12, with z along the axis of Vzz. These counts move charge from anions to cations, so they compare only between sites with like neighbours, and to about 0.03 electron. A positive imbalance makes Vzz more positive, but uneven p orbitals, which aren't counted, often outweigh it.", "At Ca, P1 and P2, a coarser mesh of k-points may change the gradient by up to a quarter, or by 0.04 × 10²¹ V/m² where it is small.", "Where the asymmetry is near 1, Vzz's sign and axis say little.", "The remaining notes are on the crystal's structure and ground state.", "The magnetic order is undecided, since the lowest states are too close to rank with confidence."]}, "run_times": {"this_property": ["r²SCAN single point with electric field gradients, 2 runs (26 atoms, spin-polarised): 82 s (128 k-points) and 2.3 min (242 k-points) on 16 vCPUs (AMD EPYC).", "r²SCAN single point (26 atoms, 200 k-points, spin-polarised): 2.7 min on 16 vCPUs (AMD EPYC).", "Together these used 1.7 vCPU-hours."]}}